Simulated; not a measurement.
{"formula": "HfZrCu4Al2", "space_group": "P-6m2", "property": "orbital make-up of the electronic states", "method": {"name": "r²SCAN, with Löwdin's projections of the states", "program": "our DFT code", "known_error": "In our tests on 61 crystals, our DFT code and VASP agreed within 0.05 eV on a centre and 1 point on a share nine times in ten, but another choice of orbitals often changes a share by 10 to 60% of itself, and typically moves a centre by 0.1 eV, or by 0.3 for an early metal's d and 0.7 for a metal's p."}, "notes": ["Our DFT code projects the states on free atoms' orbitals, made orthogonal by Löwdin's method, and our own script averages over energy, so counts and shares are approximate.", "A shell's centre is the mean energy of the middle 80% of its filled states, over all its element's atoms, and its marks are the means around their 10% and 90% points. Its count includes its share of the bonds, so a formally empty shell has one too.", "Energies are from the Fermi level, and states are counted down to −12 eV, or −17 for Hf 5d, Zr 4d and Al 3p. A shell may have gaps between its marks, so its centre is a mean and needn't be a level. Weight in a distant band can pull a mark far out, and the centre too.", "Densities of states are of both spins, and are converged to about 5%, except beside narrow peaks and in dips. Those at the Fermi level are averaged over about 0.1 eV, so beside a steep edge they take in its tail.", "The rest of the states lies in shells that aren't named, such as most elements' outer s, or in no orbital, as between the atoms. Most metals' empty p shells aren't projected on, so their neighbours' counts and shares take in part of that weight.", "These states are calculated without spin–orbit coupling, which would split Hf 5d."], "structure": {"cell": {"a": 4.186, "c": 7.964}, "sites": [["Hf", "1a", 0, 0, 0], ["Zr", "1d", "1/3", "2/3", 0.5], ["Cu", "2g", 0, 0, 0.3364], ["Cu", "2h", "1/3", "2/3", 0.1592], ["Al", "2i", "2/3", "1/3", 0.2494]], "relaxed_in": "r²SCAN", "starting_structure": "a calculated one from the Open Quantum Materials Database"}, "values": {"filled_shells": {"Hf 5d": {"electrons_per_atom": 3.3, "centre_eV": -2.61, "lower_mark_eV": -5.8, "upper_mark_eV": -0.4}, "Zr 4d": {"electrons_per_atom": 3.3, "centre_eV": -2.38, "lower_mark_eV": -5.5, "upper_mark_eV": -0.4}, "Cu 3d": {"electrons_per_atom": 9.6, "centre_eV": -3.8, "lower_mark_eV": -4.7, "upper_mark_eV": -2.8}, "Al 3p": {"electrons_per_atom": 2.7, "centre_eV": -3.09, "lower_mark_eV": -6.3, "upper_mark_eV": -0.6}}, "states_at_the_fermi_level_per_eV_per_atom": 0.33, "mean_states_per_eV_per_atom_in_ranges_from_the_fermi_level": {"−1.5 to 0 eV": 0.51, "−0.3 to 0 eV": 0.36, "0 to 0.3 eV": 0.33, "0 to 1.5 eV": 0.34}, "shares_at_the_fermi_level_percent": {"Zr 4d": 28, "Hf 5d": 25, "Al 3p": 23, "Cu 3d": 14, "the rest": 10}, "states_at_the_fermi_level_per_eV_per_atom_of_its_element": {"Hf 5d": 0.65, "Zr 4d": 0.73, "Cu 3d": 0.092, "Al 3p": 0.31}}, "ground_state": {"method": "r²SCAN", "program": "our DFT code", "energy_above_hull_meV_per_atom": 10, "magnetic_order": "none"}, "notes_on_the_results": {"notes": ["Within 1.5 eV of the Fermi level the density of states, per eV and atom and averaged over about 0.1 eV, is highest (0.68) at −1.00 eV. Within 1.5 eV of the Fermi level it is lowest (0.22) at +0.80 eV."]}, "run_times": {"this_property": ["Our DFT code, r²SCAN single point with density of states (8 atoms, 500 k-points, 2,916-point k-mesh for the density of states): 67 s on 4 vCPUs (AMD EPYC)."]}}